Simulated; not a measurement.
{"formula": "Tl2TiF6", "space_group": "P-3m1", "property": "Seebeck coefficient against doping and temperature", "of": {"carriers": "holes"}, "method": {"name": "Boltzmann equation at a constant relaxation time, on HSE06's bands with spin–orbit coupling, as our own script fitted them to its levels and r²SCAN's", "program": "The DFT code and BoltzTraP2 26.3.1", "known_error": "In our only tests with gaps over 1 eV in r²SCAN, on three oxides and TiCoSb, whose gaps reach 2.2 eV, it fell short of all 14 measured coefficients, typically by a third."}, "notes": ["BoltzTraP2 interpolated the bands from 127 k-points that symmetry leaves distinct, and misses further points near the edges by about 1 meV.", "Each mass is that of one parabolic band with as many holes and the same conductivity or Seebeck coefficient.", "The values without an axis are for grains of all orientations side by side.", "While one sign of carrier conducts, the coefficient depends on how the relaxation time changes with energy, and not on its length. The second set of values has scattering in proportion to the density of states, which in doped crystals missed measurements by more, nearly always falling short, and sometimes had the wrong sign.", "Doping only moves the Fermi level in the static crystal's bands, which is crude at 10²¹ per cm³. Phonon drag and polarons are left out, and whether the crystal can be so doped or so heated isn't calculated.", "The remaining notes are on the crystal's structure and ground state.", "The gap of a halide in r²SCAN is typically 25 to 35% too narrow, by our tests."], "caution": "Some of these results are doubtful; see the notes after them.", "structure": {"cell": {"a": 5.923, "c": 4.777}, "sites": [["Tl", "2d", "1/3", "2/3", 0.311], ["Ti", "1a", 0, 0, 0], ["F", "6i", 0.1515, 0.8485, 0.7797]], "relaxed_in": "r²SCAN", "starting_structure": "a calculated one from the Materials Project"}, "values": {"net_doping_per_cm3": [1e+18, 1e+19, 1e+20, 1e+21], "seebeck_coefficient_microvolt_per_K": {"300 K": [670, 472, 279, 121], "600 K": [782, 583, 387, 202], "900 K": [834, 636, 438, 245]}, "seebeck_coefficient_with_scattering_by_density_of_states_microvolt_per_K": {"300 K": [596, 399, 206, 46], "600 K": [706, 508, 312, 134], "900 K": [781, 583, 386, 203]}, "seebeck_coefficient_by_axis_microvolt_per_K": {"a": {"300 K": [673, 475, 282, 127], "600 K": [791, 593, 396, 212], "900 K": [844, 645, 448, 254]}, "c": {"300 K": [661, 463, 269, 101], "600 K": [746, 548, 350, 159], "900 K": [792, 593, 395, 200]}}, "conductivity_over_relaxation_time_1e18_per_ohm_m_s": {"300 K": [0.014, 0.14, 1.4, 11], "600 K": [0.0097, 0.097, 0.95, 8.5], "900 K": [0.0076, 0.076, 0.76, 7.1]}, "conductivity_over_relaxation_time_by_axis_1e18_per_ohm_m_s": {"a": {"300 K": [0.016, 0.16, 1.5, 13], "600 K": [0.011, 0.11, 1.1, 10], "900 K": [0.0094, 0.094, 0.94, 9.0]}, "c": {"300 K": [0.011, 0.11, 1.0, 8.0], "600 K": [0.0062, 0.062, 0.61, 5.0], "900 K": [0.0041, 0.041, 0.4, 3.5]}}, "fermi_level_below_the_valence_band_top_eV": {"300 K": [-0.14, -0.08, -0.01, 0.07], "600 K": [-0.35, -0.23, -0.11, 0.03], "900 K": [-0.58, -0.4, -0.22, -0.03]}, "conductivity_mass_in_electron_masses": {"300 K": [2.0, 2.0, 2.1, 2.5], "600 K": [2.9, 2.9, 3.0, 3.3], "900 K": [3.7, 3.7, 3.7, 3.9]}, "seebeck_mass_in_electron_masses": {"300 K": [3.9, 3.9, 4.0, 4.6], "600 K": [4.7, 4.7, 4.7, 4.9], "900 K": [4.7, 4.7, 4.7, 4.7]}, "highest_power_factor_over_relaxation_time_1e10_W_per_m_K2_s": {"300 K": 16, "600 K": 35, "900 K": 43}, "doping_at_that_power_factor_per_cm3": {"300 K": 9e+20, "600 K": 1e+21, "900 K": 1e+21}, "seebeck_coefficient_at_that_power_factor_microvolt_per_K": {"300 K": 129, "600 K": 202, "900 K": 245}, "gap_of_these_bands_eV": 5.1}, "ground_state": {"method": "r²SCAN", "program": "dft", "energy_above_hull_meV_per_atom": 0, "magnetic_order": "none"}, "notes_on_the_results": {"notes": ["The bands are r²SCAN's, corrected by a fit to HSE06's own levels at 49 k-points. Near the edges the fit misses a point that is left out of it by about 6 meV, on average.", "The bands have a gap of 5.10 eV, against a gap of 4.11 eV in r²SCAN with spin–orbit coupling.", "Within 0.3 eV of their top, the valence bands have maxima at L (3 valleys), at K (one valley, 0.14 eV lower) and at K (2 valleys, 0.15 eV lower). Valleys with a barrier of under 15 meV between them count as one.", "The highest power factor is sought among the dopings of 10¹⁷ to 10²¹ per cm³ that give the coefficient the carriers' own sign, and leave the Fermi level within 0.5 eV of the gap. At 600 and 900 K it is still rising at one of those limits."]}, "run_times": {"this_property": ["r²SCAN+SOC single point with band energies, 2 runs (9 atoms, 80 k-points): 10 s (bands at 51 k-points) and 20 s (bands at 151 k-points) on 16 vCPUs (AMD EPYC).", "r²SCAN+SOC single point with band energies, 2 runs (9 atoms, 80 k-points): 11 s (bands at 8 k-points) and 13 s (bands at 10 k-points) on 4 vCPUs (AMD EPYC).", "Gaussian-process model of a hybrid's correction to the bands, 3 runs: 1 s each on 4 vCPUs (Intel Xeon), summing to 3 s.", "HSE06+SOC single point with band energies, 2 runs (9 atoms, 36 k-points, light settings): 72 s (bands at 17 k-points) and 78 s (bands at 22 k-points) on 16 vCPUs (AMD EPYC).", "BoltzTraP2, band interpolation and Boltzmann transport (9 atoms, 6 bands, 127 irreducible k-points): 4 s on 4 vCPUs (Intel Xeon).", "BoltzTraP2, band interpolation and search for valleys (9 atoms, 6 bands, 127 irreducible k-points): 2 s on 4 vCPUs (Intel Xeon).", "Together these used 50 vCPU-minutes."]}}